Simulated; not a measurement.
{"formula": "La2GaAl7", "space_group": "P4mm", "property": "optical response and colour of a metal", "method": {"name": "r²SCAN", "program": "dft", "known_error": "In our tests on 21 metals, its reflectance near 633 nm missed the measured one by 4 percentage points in the median, but by 19 to 28 in copper, TiN and AuAl₂, and in an earlier test by 38 in VN."}, "notes": ["The spectrum is that of independent particles, without local fields or spin–orbit coupling. The free electrons' damping isn't calculated, but taken as 0.1 eV. The transitions between bands are smeared by 0.1 eV, and their lifetimes, which would smooth peaks and dips, are left out.", "A reflectance is a flat surface's at normal incidence, and the colour is that of its mirror reflection in daylight. They and ε are means over polarisations. The film is free-standing and has that mean ε, and the sunlight is AM1.5G. The sphere is far smaller than the wavelength, and a value for a range is a mean over photon energy. The dip is the lowest clear local minimum from 390 to 750 nm, and its place is only rough.", "r²SCAN misplaces the f levels of La, so the transitions from or to them are unreliable.", "The lowest plasmon is taken as the first energy at which ε₁ rises through zero with an ε₂ under 2, or under 5 if that zero is sharp. The strongest peak of energy loss can lie far higher. Over 8 eV ε₁ often grazes zero, so the plasmon can be many eV wide, and another zero could have counted. Its energy hasn't been tested against measurement."], "values": {"unscreened_plasma_energy_of_free_electrons_eV": 4.79, "least_unscreened_plasma_energy_over_polarisations_eV": 4.58, "polarisation_of_plasmon_and_onset": "along c", "lowest_plasmon_eV": 13.47, "interband_onset_eV": null, "reflectance_percent": {"450 nm": 61, "550 nm": 58, "633 nm": 60, "650 nm": 60}, "permittivity_at_633_nm": {"ε1": -4.0, "ε2": 25}, "dip_in_reflectance": {"wavelength_nm": 510, "reflectance_percent": 57}, "interband_ε2": {"0.5 eV": 45, "0.75 eV": 48, "1 eV": 48, "1.25 eV": 38, "1.5 eV": 30, "2 eV": 24, "3 eV": 22, "5 eV": 7.2}, "plasmonic_quality_−ε1/ε2_at_633_nm": 0.16, "colour_CIELAB": {"L*": 81, "a*": 3, "b*": -2, "C*": 3}, "sunlight_absorbed_by_an_opaque_piece_percent": 36, "daylight_through_a_10_nm_film_percent": 19, "width_of_hyperbolic_range_eV": 0.0, "absorption_of_a_small_sphere_in_water_um2_per_um3": {"400 to 700 nm": 11, "700 to 1350 nm": 4.2}, "mean_interband_ε2_from_800_to_2500_nm": 42}, "structure": {"cell": {"a": 4.341, "c": 11.119}, "sites": [["La", "1a", 0, 0, 0], ["La", "1b", 0.5, 0.5, 0.4968], ["Ga", "1a", 0, 0, 0.6125], ["Al", "1a", 0, 0, 0.3848], ["Al", "1b", 0.5, 0.5, 0.1123], ["Al", "1b", 0.5, 0.5, 0.8812], ["Al", "2c", 0.5, 0, 0.2487], ["Al", "2c", 0.5, 0, 0.7457]], "relaxed_in": "r²SCAN", "starting_structure": "a guess, made by putting other elements into another crystal's structure, and relaxing or resizing it with learned potentials"}, "ground_state": {"method": "r²SCAN", "program": "dft", "energy_above_hull_meV_per_atom": 3, "magnetic_order": "none"}, "notes_on_the_results": {"notes": ["The free electrons' plasma energy is 4.79 eV (4.6 across c and 5.2 along c). The plasmon is given for light polarised along c, where the crystal conducts best. With the transitions between bands, the lowest plasmon lies at 13.47 eV, where that polarisation's ε₁ rises through zero and ε₂, with the free electrons' part, is 0.11.", "For light polarised along c, the ε₂ of the transitions between bands is already over 1 at 0.3 eV, the lowest energy that is looked at, so no onset is given. A clear window, in which it stays under 1 just above the plasmon, is looked for only where the plasmon lies under 5 eV.", "At 633 nm, depending on the polarisation, it reflects 61% across c and 57% along c, a contrast of 4 points.", "The absorption of a small sphere of it in water has no strong, clear peak between 0.5 and 5 eV, but rises to 65 μm² per μm³ by 5 eV. The sphere's plasmon needs ε₁ near −3.5 and a small ε₂.", "From 0.84 eV to 1.03 eV, ε₁ is negative for one polarisation and positive for another. But to count as hyperbolic it has to be larger in size than ε₂ in both, and no such range is 0.05 eV wide. Within that stretch it comes nearest at 0.93 eV, where ε is 3.3 + 54i across c and −22 + 39i along c."]}, "run_times": {"this_property": ["r²SCAN single point with independent-particle optics (10 atoms, 294 k-points, 147-point k-mesh for the optics, 113 bands, k·p interpolation between the k-points): 74 s on 4 vCPUs (AMD EPYC)."]}}